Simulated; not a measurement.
{"series": "Fluorite oxides with 2 Sn on cation sites and 1 uncompensated anion vacancy, in a cell of 32 formula units, stress-free", "what_changes": "the host", "about": "These values are gathered from the members' own records, and the series may have further members that aren't given here. A pair of members is compared in the methods that have both. The methods disagree on it if two put it in opposite orders, each by more than any stated margin, and it's otherwise too close to tell if one is within that margin. Signs are counted likewise. A percentage is null where the mean size is within the margin. Agreement between methods doesn't show that they're right.", "quantities": [{"quantity": "the monoclinic (P2₁/c) phase's energy over the polar phase's, in meV per formula unit", "methods_and_checks": ["DFT, from structures that the learned potential PET-MAD proposed. Each semilocal functional has its own relaxations, and any other method is a single point on those of r²SCAN+rVV10. The nearest checks against measurements follow, for r²SCAN+rVV10. The tetragonal phase's energy over the monoclinic's at 0 K, against the heats of that change in hot HfO2 and ZrO2: 28% too high on 2 values (mark 30%); the change is 98% off. This missed our marks. Whether the dopants with which one lab found a high remanent polarisation (Y, La, Sr, Ba, Nd, Sm and Er) favour polar over monoclinic HfO2, at 6.25%, more than those with a low one (Al, Ga, In, Mg, Co and Ni): 42 of 42 pairs go the right way. This met our marks. The order within either group wasn't tested. Which way HfO2's phases move with more Y, Sr, Ba, Mg or Ce, against experiment: 5 of 6 go the right way. This met our marks. The wrong one is Mg's."], "members": [{"member": "Hf0.5Zr0.5O2", "r²SCAN+rVV10": -25.0, "r²SCAN": -40.2, "PBEsol": -41.4, "LDA": -29.9, "HSE06": -50.2}, {"member": "HfO2", "r²SCAN+rVV10": -32.2, "r²SCAN": -48.2, "PBEsol": -47.2, "LDA": -36.8, "HSE06": -55.4}, {"member": "ZrO2", "r²SCAN+rVV10": -22.9, "r²SCAN": -37.4, "PBEsol": -39.6, "LDA": -27.6, "HSE06": -48.0}], "agreement": {"margin": 2.0, "all methods": {"on_each_member's_sign": {"agree": 3, "disagree": 0}, "on_each_pair's_order": {"agree": 2, "disagree": 0, "too_close_to_tell": 1}}, "r²SCAN against r²SCAN+rVV10": {"on_each_member's_sign": {"agree": 3, "disagree": 0}, "on_each_pair's_order": {"agree": 3, "disagree": 0}, "mean_difference": -15.2, "mean_absolute_difference_as_percent_of_the_mean_size": 57.1, "mean_absolute_difference_in_changes_between_members_as_percent_of_their_mean_size": 16.1}, "PBEsol against r²SCAN+rVV10": {"on_each_member's_sign": {"agree": 3, "disagree": 0}, "on_each_pair's_order": {"agree": 2, "disagree": 0, "too_close_to_tell": 1}, "mean_difference": -16.0, "mean_absolute_difference_as_percent_of_the_mean_size": 60.0, "mean_absolute_difference_in_changes_between_members_as_percent_of_their_mean_size": 18.3}, "LDA against r²SCAN+rVV10": {"on_each_member's_sign": {"agree": 3, "disagree": 0}, "on_each_pair's_order": {"agree": 3, "disagree": 0}, "mean_difference": -4.73, "mean_absolute_difference_as_percent_of_the_mean_size": 17.7, "mean_absolute_difference_in_changes_between_members_as_percent_of_their_mean_size": 3.2}, "HSE06 against r²SCAN+rVV10": {"on_each_member's_sign": {"agree": 3, "disagree": 0}, "on_each_pair's_order": {"agree": 3, "disagree": 0}, "mean_difference": -24.5, "mean_absolute_difference_as_percent_of_the_mean_size": 91.8, "mean_absolute_difference_in_changes_between_members_as_percent_of_their_mean_size": 21.5}}}, {"quantity": "the tetragonal (P4₂/nmc) phase's energy over the polar phase's, in meV per formula unit", "methods_and_checks": ["DFT, from structures that the learned potential PET-MAD proposed. Each semilocal functional has its own relaxations, and any other method is a single point on those of r²SCAN+rVV10. The nearest checks against measurements follow, for r²SCAN+rVV10. The tetragonal phase's energy over the monoclinic's at 0 K, against the heats of that change in hot HfO2 and ZrO2: 28% too high on 2 values (mark 30%); the change is 98% off. This missed our marks. Whether the dopants with which one lab found a high remanent polarisation (Y, La, Sr, Ba, Nd, Sm and Er) favour polar over monoclinic HfO2, at 6.25%, more than those with a low one (Al, Ga, In, Mg, Co and Ni): 42 of 42 pairs go the right way. This met our marks. The order within either group wasn't tested. Which way HfO2's phases move with more Y, Sr, Ba, Mg or Ce, against experiment: 5 of 6 go the right way. This met our marks. The wrong one is Mg's."], "members": [{"member": "Hf0.5Zr0.5O2", "r²SCAN+rVV10": 38.0, "r²SCAN": 38.6, "PBEsol": 35.9, "LDA": 27.6, "HSE06": 35.6}, {"member": "HfO2", "note": "Its own record lists a doubt. The cell that is listed as tetragonal is so only on average. It has distorted with the cell's own period, and only 50% of the Hf and Zr that could have eight bonds keep them. An undistorted tetragonal phase would lie higher.", "r²SCAN+rVV10": 50.8, "r²SCAN": 49.5, "PBEsol": 46.4, "LDA": 43.8, "HSE06": 43.4}, {"member": "ZrO2", "r²SCAN+rVV10": 13.6, "r²SCAN": 16.4, "PBEsol": 14.7, "LDA": 1.1, "HSE06": 17.2}], "agreement": {"margin": 2.0, "all methods": {"on_each_member's_sign": {"agree": 2, "disagree": 0, "too_close_to_tell": 1}, "on_each_pair's_order": {"agree": 3, "disagree": 0}}, "r²SCAN against r²SCAN+rVV10": {"on_each_member's_sign": {"agree": 3, "disagree": 0}, "on_each_pair's_order": {"agree": 3, "disagree": 0}, "mean_difference": 0.7, "mean_absolute_difference_as_percent_of_the_mean_size": 4.6, "mean_absolute_difference_in_changes_between_members_as_percent_of_their_mean_size": 11.0}, "PBEsol against r²SCAN+rVV10": {"on_each_member's_sign": {"agree": 3, "disagree": 0}, "on_each_pair's_order": {"agree": 3, "disagree": 0}, "mean_difference": -1.8, "mean_absolute_difference_as_percent_of_the_mean_size": 7.4, "mean_absolute_difference_in_changes_between_members_as_percent_of_their_mean_size": 14.8}, "LDA against r²SCAN+rVV10": {"on_each_member's_sign": {"agree": 2, "disagree": 0, "too_close_to_tell": 1}, "on_each_pair's_order": {"agree": 3, "disagree": 0}, "mean_difference": -9.97, "mean_absolute_difference_as_percent_of_the_mean_size": 29.2, "mean_absolute_difference_in_changes_between_members_as_percent_of_their_mean_size": 14.8}, "HSE06 against r²SCAN+rVV10": {"on_each_member's_sign": {"agree": 3, "disagree": 0}, "on_each_pair's_order": {"agree": 3, "disagree": 0}, "mean_difference": -2.07, "mean_absolute_difference_as_percent_of_the_mean_size": 13.1, "mean_absolute_difference_in_changes_between_members_as_percent_of_their_mean_size": 29.6}}}, {"quantity": "the polar phase's gap, in eV", "methods_and_checks": ["DFT, from structures that the learned potential PET-MAD proposed. Each semilocal functional has its own relaxations, and any other method is a single point on those of r²SCAN+rVV10. The gap counts a defect's level. The nearest checks against measurements follow. The HSE06 gap, against a film of Hf0.5Zr0.5O2: 6% too high on 1 value (mark 10%). This met our marks."], "members": [{"member": "Hf0.5Zr0.5O2", "r²SCAN+rVV10": 2.96, "r²SCAN": 2.98, "PBEsol": 2.5, "LDA": 2.49, "HSE06": 3.65}, {"member": "HfO2", "r²SCAN+rVV10": 3.05, "r²SCAN": 3.06, "PBEsol": 2.57, "LDA": 2.56, "HSE06": 3.74}, {"member": "ZrO2", "r²SCAN+rVV10": 2.76, "r²SCAN": 2.76, "PBEsol": 2.33, "LDA": 2.32, "HSE06": 3.43}], "agreement": {"margin": 0.03, "all methods": {"on_each_member's_sign": {"agree": 3, "disagree": 0}, "on_each_pair's_order": {"agree": 3, "disagree": 0}}, "r²SCAN against r²SCAN+rVV10": {"on_each_member's_sign": {"agree": 3, "disagree": 0}, "on_each_pair's_order": {"agree": 3, "disagree": 0}, "mean_difference": 0.01, "mean_absolute_difference_as_percent_of_the_mean_size": 0.3, "mean_absolute_difference_in_changes_between_members_as_percent_of_their_mean_size": 6.9}, "PBEsol against r²SCAN+rVV10": {"on_each_member's_sign": {"agree": 3, "disagree": 0}, "on_each_pair's_order": {"agree": 3, "disagree": 0}, "mean_difference": -0.457, "mean_absolute_difference_as_percent_of_the_mean_size": 15.6, "mean_absolute_difference_in_changes_between_members_as_percent_of_their_mean_size": 17.2}, "LDA against r²SCAN+rVV10": {"on_each_member's_sign": {"agree": 3, "disagree": 0}, "on_each_pair's_order": {"agree": 3, "disagree": 0}, "mean_difference": -0.467, "mean_absolute_difference_as_percent_of_the_mean_size": 16.0, "mean_absolute_difference_in_changes_between_members_as_percent_of_their_mean_size": 17.2}, "HSE06 against r²SCAN+rVV10": {"on_each_member's_sign": {"agree": 3, "disagree": 0}, "on_each_pair's_order": {"agree": 3, "disagree": 0}, "mean_difference": 0.683, "mean_absolute_difference_as_percent_of_the_mean_size": 23.4, "mean_absolute_difference_in_changes_between_members_as_percent_of_their_mean_size": 6.9}}}, {"quantity": "the barrier to uniform reversal by the tetragonal structure, in meV per formula unit", "methods_and_checks": ["DFT, from structures that the learned potential PET-MAD proposed. Each semilocal functional has its own relaxations, and any other method is a single point on those of r²SCAN+rVV10. A barrier is its top over the starting state, so it leaves out the larger climb from any lower structure on the way. Barriers have no measured values. The nearest checks against measurements follow, for r²SCAN+rVV10. The steepest slope of a uniform reversal's energy against its polarisation, on the route where it's least, against the coercive fields along c of (111) HfO2 films with Ce, Y or Zr: 7.7 times as large on 5 values (mark 50%). This missed our marks. Films switch by nuclei and moving walls."], "members": [{"member": "Hf0.5Zr0.5O2", "r²SCAN+rVV10": 55.7, "r²SCAN": 55.5, "PBEsol": 54.7, "LDA": 51.1, "HSE06": 50.9}, {"member": "HfO2", "r²SCAN+rVV10": 73.6, "r²SCAN": 70.3, "PBEsol": 68.0, "LDA": 69.6, "HSE06": 65.0}, {"member": "ZrO2", "r²SCAN+rVV10": 39.3, "r²SCAN": 37.6, "PBEsol": 38.4, "LDA": 37.3, "HSE06": 37.0}], "agreement": {"margin": 2.0, "all methods": {"on_each_member's_sign": {"agree": 3, "disagree": 0}, "on_each_pair's_order": {"agree": 3, "disagree": 0}}, "r²SCAN against r²SCAN+rVV10": {"on_each_member's_sign": {"agree": 3, "disagree": 0}, "on_each_pair's_order": {"agree": 3, "disagree": 0}, "mean_difference": -1.73, "mean_absolute_difference_as_percent_of_the_mean_size": 3.1, "mean_absolute_difference_in_changes_between_members_as_percent_of_their_mean_size": 9.0}, "PBEsol against r²SCAN+rVV10": {"on_each_member's_sign": {"agree": 3, "disagree": 0}, "on_each_pair's_order": {"agree": 3, "disagree": 0}, "mean_difference": -2.5, "mean_absolute_difference_as_percent_of_the_mean_size": 4.4, "mean_absolute_difference_in_changes_between_members_as_percent_of_their_mean_size": 13.7}, "LDA against r²SCAN+rVV10": {"on_each_member's_sign": {"agree": 3, "disagree": 0}, "on_each_pair's_order": {"agree": 3, "disagree": 0}, "mean_difference": -3.53, "mean_absolute_difference_as_percent_of_the_mean_size": 6.3, "mean_absolute_difference_in_changes_between_members_as_percent_of_their_mean_size": 7.6}, "HSE06 against r²SCAN+rVV10": {"on_each_member's_sign": {"agree": 3, "disagree": 0}, "on_each_pair's_order": {"agree": 3, "disagree": 0}, "mean_difference": -5.23, "mean_absolute_difference_as_percent_of_the_mean_size": 9.3, "mean_absolute_difference_in_changes_between_members_as_percent_of_their_mean_size": 18.4}}}, {"quantity": "the barrier to uniform reversal across the cation planes, in meV per formula unit", "methods_and_checks": ["DFT, from structures that the learned potential PET-MAD proposed. Each semilocal functional has its own relaxations, and any other method is a single point on those of r²SCAN+rVV10. A barrier is its top over the starting state, so it leaves out the larger climb from any lower structure on the way. Barriers have no measured values. The nearest checks against measurements follow, for r²SCAN+rVV10. The steepest slope of a uniform reversal's energy against its polarisation, on the route where it's least, against the coercive fields along c of (111) HfO2 films with Ce, Y or Zr: 7.7 times as large on 5 values (mark 50%). This missed our marks. Films switch by nuclei and moving walls."], "members": [{"member": "Hf0.5Zr0.5O2", "r²SCAN+rVV10": 139.7, "r²SCAN": 152.9, "PBEsol": 142.6, "LDA": 138.3, "HSE06": 171.0}, {"member": "HfO2", "r²SCAN+rVV10": 155.4, "r²SCAN": 168.9, "PBEsol": 156.8, "LDA": 152.5, "HSE06": 185.3}, {"member": "ZrO2", "r²SCAN+rVV10": 121.3, "r²SCAN": 134.6, "PBEsol": 126.0, "LDA": 121.6, "HSE06": 154.8}], "agreement": {"margin": 2.0, "all methods": {"on_each_member's_sign": {"agree": 3, "disagree": 0}, "on_each_pair's_order": {"agree": 3, "disagree": 0}}, "r²SCAN against r²SCAN+rVV10": {"on_each_member's_sign": {"agree": 3, "disagree": 0}, "on_each_pair's_order": {"agree": 3, "disagree": 0}, "mean_difference": 13.3, "mean_absolute_difference_as_percent_of_the_mean_size": 9.6, "mean_absolute_difference_in_changes_between_members_as_percent_of_their_mean_size": 0.9}, "PBEsol against r²SCAN+rVV10": {"on_each_member's_sign": {"agree": 3, "disagree": 0}, "on_each_pair's_order": {"agree": 3, "disagree": 0}, "mean_difference": 3.0, "mean_absolute_difference_as_percent_of_the_mean_size": 2.2, "mean_absolute_difference_in_changes_between_members_as_percent_of_their_mean_size": 9.7}, "LDA against r²SCAN+rVV10": {"on_each_member's_sign": {"agree": 3, "disagree": 0}, "on_each_pair's_order": {"agree": 3, "disagree": 0}, "mean_difference": -1.33, "mean_absolute_difference_as_percent_of_the_mean_size": 1.1, "mean_absolute_difference_in_changes_between_members_as_percent_of_their_mean_size": 9.4}, "HSE06 against r²SCAN+rVV10": {"on_each_member's_sign": {"agree": 3, "disagree": 0}, "on_each_pair's_order": {"agree": 3, "disagree": 0}, "mean_difference": 31.6, "mean_absolute_difference_as_percent_of_the_mean_size": 22.7, "mean_absolute_difference_in_changes_between_members_as_percent_of_their_mean_size": 10.6}}}, {"quantity": "the barrier on the lowest free path found, in meV per formula unit", "methods_and_checks": ["DFT, from structures that the learned potential PET-MAD proposed. Each semilocal functional has its own relaxations, and any other method is a single point on those of r²SCAN+rVV10. A barrier is its top over the starting state, so it leaves out the larger climb from any lower structure on the way. On a free path the rows of atoms needn't reverse in step, so its barrier depends on the cell's size. The main method is r²SCAN+rVV10. The other methods have only the saddle that is highest in the main one. Barriers have no measured values. The nearest checks against measurements follow, for r²SCAN+rVV10. The steepest slope of a uniform reversal's energy against its polarisation, on the route where it's least, against the coercive fields along c of (111) HfO2 films with Ce, Y or Zr: 7.7 times as large on 5 values (mark 50%). This missed our marks. Films switch by nuclei and moving walls."], "members": [{"member": "Hf0.5Zr0.5O2", "r²SCAN+rVV10": 46.3, "r²SCAN": 44.7, "PBEsol": 43.8, "LDA": 42.3, "HSE06": 41.6}, {"member": "HfO2", "r²SCAN+rVV10": 57.7, "r²SCAN": 55.3, "PBEsol": 50.3, "LDA": 49.5}, {"member": "ZrO2", "r²SCAN+rVV10": 33.7, "r²SCAN": 32.5, "PBEsol": 33.2, "LDA": 30.7, "HSE06": 31.8}]}, {"quantity": "the polarisation that reverses by the tetragonal structure, in μC/cm²", "methods_and_checks": ["DFT, from structures that the learned potential PET-MAD proposed. Each semilocal functional has its own relaxations, and any other method is a single point on those of r²SCAN+rVV10. The nearest checks against measurements follow, for r²SCAN+rVV10. The polarisation by the tetragonal route, against spontaneous ones inferred from Y-doped HfO2 films: 12% off on 3 values (mark 20%). This met our marks. That polarisation, against √3 times the remanent one of (111) HfO2 films with Ce, Y or Zr: 2.1 times as large on 5 values (mark 20%); the changes are 46% off; 2 of 2 go the right way. This missed our marks. A remanent value counts only the part of a film that is polar and switches."], "members": [{"member": "Hf0.5Zr0.5O2", "r²SCAN+rVV10": 48.4, "r²SCAN": 45.8, "PBEsol": 49.0, "LDA": 51.5}, {"member": "HfO2", "r²SCAN": 46.7, "PBEsol": 49.2, "LDA": 51.9}, {"member": "ZrO2", "r²SCAN+rVV10": 47.7, "r²SCAN": 44.8, "PBEsol": 48.4, "LDA": 50.7}]}, {"quantity": "the polarisation that reverses across the cation planes, in μC/cm²", "methods_and_checks": ["DFT, from structures that the learned potential PET-MAD proposed. Each semilocal functional has its own relaxations, and any other method is a single point on those of r²SCAN+rVV10. The nearest checks against measurements follow, for r²SCAN+rVV10. The polarisation by the tetragonal route, against spontaneous ones inferred from Y-doped HfO2 films: 12% off on 3 values (mark 20%). This met our marks. That polarisation, against √3 times the remanent one of (111) HfO2 films with Ce, Y or Zr: 2.1 times as large on 5 values (mark 20%); the changes are 46% off; 2 of 2 go the right way. This missed our marks. A remanent value counts only the part of a film that is polar and switches."], "members": [{"member": "Hf0.5Zr0.5O2", "r²SCAN+rVV10": 67.6, "r²SCAN": 69.3, "PBEsol": 67.2, "LDA": 66.8}, {"member": "HfO2", "r²SCAN+rVV10": 68.2, "r²SCAN": 69.8, "PBEsol": 67.9, "LDA": 67.3}, {"member": "ZrO2", "r²SCAN+rVV10": 67.2, "r²SCAN": 69.1, "PBEsol": 66.8, "LDA": 66.3}], "agreement": {"margin": 0.3, "all methods": {"on_each_member's_sign": {"agree": 3, "disagree": 0}, "on_each_pair's_order": {"agree": 2, "disagree": 0, "too_close_to_tell": 1}}, "r²SCAN against r²SCAN+rVV10": {"on_each_member's_sign": {"agree": 3, "disagree": 0}, "on_each_pair's_order": {"agree": 2, "disagree": 0, "too_close_to_tell": 1}, "mean_difference": 1.73, "mean_absolute_difference_as_percent_of_the_mean_size": 2.6, "mean_absolute_difference_in_changes_between_members_as_percent_of_their_mean_size": 30.0}, "PBEsol against r²SCAN+rVV10": {"on_each_member's_sign": {"agree": 3, "disagree": 0}, "on_each_pair's_order": {"agree": 3, "disagree": 0}, "mean_difference": -0.367, "mean_absolute_difference_as_percent_of_the_mean_size": 0.5, "mean_absolute_difference_in_changes_between_members_as_percent_of_their_mean_size": 10.0}, "LDA against r²SCAN+rVV10": {"on_each_member's_sign": {"agree": 3, "disagree": 0}, "on_each_pair's_order": {"agree": 3, "disagree": 0}, "mean_difference": -0.867, "mean_absolute_difference_as_percent_of_the_mean_size": 1.3, "mean_absolute_difference_in_changes_between_members_as_percent_of_their_mean_size": 10.0}}}]}